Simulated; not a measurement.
{"formula": "Ni2ZrSn", "space_group": "Fm-3m", "property": "relaxed structure and ground state", "method": {"name": "HSEsol", "program": "dft", "in_general": "The crystal is relaxed with density functional theory in a plane-wave PAW code, using HSEsol, a hybrid of PBEsol with a quarter of exact exchange at short range, with spin. DFT starts from a learned potential's guess (PET-MAD or PET-OMat) where that lies near the starting structure, and from the starting structure too where the guess goes far. A few collinear magnetic orders are tried wherever a moment survives, and the relaxation keeps the starting symmetry unless such an order lowers it. All this is at 0 K, for perfectly ordered crystals, without zero-point energy, spin–orbit coupling, a Hubbard U or long-range dispersion forces. Here r²SCAN relaxes each crystal first and searches its magnetic orders. HSEsol then relaxes it again on a coarser k-mesh, and its energy is corrected to the usual mesh by the change that r²SCAN shows between the two. In HSE06, where we tested it, that leaves an error of about 2 meV per atom in an insulator, and up to 20 in a metal. Where both functionals give a crystal no moments and a gap of over 0.15 eV, and r²SCAN shows that the coarser mesh displaces its structure, that is corrected in the same way.", "caveats": ["Elemental Ni's magnetic order and energy are in doubt, since its d orbitals have several states. In our tests in HSE06, a ferromagnet of lower symmetry lay 0.05 eV per atom below the cubic one that was compared.", "HSEsol keeps HSE06's screening length, which HSE06's authors chose partly by its agreement with 13 solids' measured band gaps."]}, "notes": ["HSEsol began from r²SCAN's result, and ran on a coarser k-mesh. Its energy is corrected to the usual mesh by the change that r²SCAN shows between the two, which in a metal leaves it uncertain by 5 to 20 meV per atom.", "Elemental Ni's magnetic order and energy are in doubt, since its d orbitals have several states. In our tests in HSE06, a ferromagnet of lower symmetry lay 0.05 eV per atom below the cubic one that was compared."], "values": {"volume_Å3_per_atom": 14.88, "density_g_per_cm3": 9.13, "formation_energy_eV_per_atom": -0.646, "band_gap_eV": 0.0, "magnetic_order": "none"}, "structure": {"cell": {"a": 6.198}, "sites": [["Ni", "8c", 0.25, 0.25, 0.25], ["Zr", "4a", 0, 0, 0], ["Sn", "4b", 0.5, 0.5, 0.5]], "relaxed_in": "HSEsol", "starting_structure": "a measured one from the Crystallography Open Database", "before_relaxation": {"space_group": "Fm-3m", "cell": {"a": 6.276}, "sites": [["Ni", "8c", 0.25, 0.25, 0.25], ["Zr", "4a", 0, 0, 0], ["Sn", "4b", 0.5, 0.5, 0.5]]}}, "measured": ["Measured at an unlisted temperature: a = 6.276 Å (Journal of Magnetism and Magnetic Materials 30, 374, 1983; COD 1539558). The relaxed volume is 3.7% smaller."], "notes_on_the_results": {"notes": ["Relaxed Ni₂ZrSn: space group Fm-3m, 4 atoms in the primitive cell, 14.88 Å³ per atom, 9.13 g/cm³", "Neighbours: Ni has 4 Zr at 2.68 Å, 4 Sn at 2.68 Å and 6 Ni at 3.10 Å. Zr has 8 Ni at 2.68 Å and 6 Sn at 3.10 Å. Sn has 8 Ni at 2.68 Å and 6 Zr at 3.10 Å.", "Formation energy: −0.646 eV per atom, from ferromagnetic fcc Ni (space group Fm-3m), ω-Zr (space group P6/mmm; HSEsol puts this form 12 meV per atom lower than hcp Zr) and grey Sn (space group Fd-3m).", "Magnetism: no moments. No lower state with moments came from a search in r²SCAN, or from a start with high spins in HSEsol.", "r²SCAN had relaxed the crystal to 15.36 Å³ per atom.", "Band gap (HSEsol): none, so it is a metal."]}, "run_times": {"this_calculation": ["r²SCAN single point, 6 runs (4 atoms): from 3 s (5×5×5 k-mesh, spin-polarised) to 4 s (15×15×15 k-mesh) on 4 vCPUs (AMD EPYC), summing to 19 s.", "r²SCAN relaxation, 2 runs (4 atoms): 4 s (9×9×9 k-mesh, 5 steps) and 7 s (15×15×15 k-mesh, 4 steps) on 4 vCPUs (AMD EPYC).", "HSEsol single point, 3 runs (4 atoms, 7×7×7 k-mesh): from 24 s to 82 s (spin-polarised) on 16 vCPUs, summing to 2.8 min.", "HSEsol relaxation (4 atoms, 7×7×7 k-mesh, 5 steps): 64 s on 16 vCPUs (AMD EPYC).", "Together these used 64 vCPU-minutes."]}}